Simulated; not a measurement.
{"formula": "ScInSe2", "space_group": "R3m", "property": "piezoelectric response", "method": {"name": "r²SCAN+rVV10, from the Berry phases and stresses of strained cells, the Born charges and the vibrations at Γ, at 0 K, with the response to a field in r²SCAN", "program": "dft", "known_error": "In our tests of r²SCAN on three crystals like wurtzite, d₃₃ was 2 to 20% from the measured one, and a soft crystal's coefficients, or those whose electrons' and atoms' parts largely cancel, can be much further off."}, "notes": ["The coefficients are the independent ones of one domain, in Voigt's notation, with x along a and y in the plane of a and b. e is for a held strain, and d for a free crystal."], "caution": "Some of these results are doubtful; see the notes after them.", "values": {"largest_longitudinal_e_C_per_m2": null, "largest_longitudinal_d_pC_per_N": null, "largest_shear_d_pC_per_N": null, "size_of_hydrostatic_d_pC_per_N": null, "largest_longitudinal_g_mV_m_per_N": null, "largest_thickness_coupling_k2_percent": null, "largest_shear_thickness_coupling_k2_percent": null, "largest_clamped_film_e31f_C_per_m2": null, "largest_harvesting_figure_GPa": null, "e_C_per_m2": null, "d_pC_per_N": null}, "structure": {"cell": {"a": 3.869, "c": 23.192}, "sites": [["Sc", "3a", 0, 0, 0], ["In", "3a", 0, 0, 0.168], ["Se", "3a", 0, 0, 0.3999], ["Se", "3a", 0, 0, 0.6007]], "relaxed_in": "r²SCAN+rVV10", "starting_structure": "a calculated one from the Alexandria database"}, "ground_state": {"method": "r²SCAN+rVV10", "program": "dft", "energy_above_hull_meV_per_atom": 46, "magnetic_order": "none"}, "notes_on_the_results": {"notes": ["The numbers that follow are only as calculated, and are too unsure to count as results. In r²SCAN+rVV10 the gap is only 0.07 eV, under our limit of 0.1 eV, below which the response to a field may not be converged.", "Piezoelectric stress coefficients, with x along a and y in the plane of a and b: e₁₅ = 0.19, e₂₂ = −0.25, e₃₁ = 0.40 and e₃₃ = 0.14 C/m². Strain coefficients, for a free crystal, as calculated but too unsure to count: d₁₅ = 9.3, d₂₂ = −4.9, d₃₁ = 3.9 and d₃₃ = −0.7 pC/N.", "Elastic constants, with the atoms free and no field: C₁₁ = 81.3, C₁₂ = 27.2, C₁₃ = 26.9, C₃₃ = 99.6, C₄₄ = 22.3 and C₁₄ = −1.7 GPa.", "The longitudinal e is largest in size along (x, y, z) = (0.00, −0.87, 0.49), at +0.47 C/m². Of that, +0.25 comes from the electrons with the atoms held, and +0.22 from the atoms' shifts, to which the vibration at 44 cm⁻¹ (64% In and 27% Se, by kinetic energy) gives +0.15.", "A plate's most nearly longitudinal thickness vibration has a coupling k² of up to 0.8%, with the plate's normal along (x, y, z) = (0.00, −0.91, 0.41). Along it, the static permittivity with the cell held is 39.0, and the stiffness against stretching is 77 GPa. A shear thickness vibration's k² is up to 1.1%, with the normal along a. Its motion is along (x, y, z) = (0.00, 0.28, 0.96), with an e of 0.25 C/m² in size and a stiffness at zero field of 21.7 GPa. The static permittivity along that normal is 30.8.", "In a film that its substrate holds in the plane, the transverse coefficient e₃₁,f, which is the charge on its faces for a stretch in the plane, is up to 0.41 C/m² in size, with the film's normal along (x, y, z) = (0.00, 0.34, 0.94). With that normal, e₃₁,f is +0.41 C/m² for a stretch along (x, y, z) = (1.00, 0.00, 0.00), against +0.15 for one across that. Of the +0.41, +0.15 comes from the electrons with the atoms held, and +0.26 from the atoms' shifts, to which the vibration at 56 cm⁻¹ (60% In and 39% Se, by kinetic energy) gives +0.30. The harvesting figure e₃₁,f²/ε is up to 0.5 GPa, with the normal along (x, y, z) = (0.00, 0.99, 0.10), where e₃₁,f is 0.36 C/m² in size and the film's relative permittivity is 31.6.", "In size, the largest longitudinal d is 8.2 pC/N, along (x, y, z) = (0.00, −0.90, 0.43). The largest voltage coefficient g of a plate with electrodes on its faces, which is d over the free crystal's permittivity, both along its normal, is 24.9 mV m/N, along (x, y, z) = (0.00, −0.96, 0.28). The largest shear coefficient of any cut is 13.5 pC/N in size, with the field along a, and the shear in a plane that contains the field. The hydrostatic coefficient, which is the polarisation that an equal pressure on all sides gives, is 7.1 pC/N in size. For a field along the polar axis, in whichever sense gives the larger result, the least of the three principal strain coefficients is −0.7 pC/N. That is no further from zero than its error of 0.8 pC/N, so its sign isn't settled.", "The remaining notes are on the crystal's structure and ground state.", "Another structure of this formula, one built by analogy with a form of TlScSe₂, in space group R-3m, lies 10 meV per atom below the crystal.", "In r²SCAN+rVV10, a gap as narrow as this crystal's is often half the real one, or less."]}, "run_times": {"this_property": ["r²SCAN+rVV10 finite-difference Γ-point phonons with their ground state (4 atoms, 256 k-points): 19 s on 16 vCPUs (AMD EPYC).", "r²SCAN DFPT permittivity and Born charges with their ground state (4 atoms, 256 k-points, 500-point k-mesh for the density and further k-points of its own for the field's response): 81 s on 4 vCPUs (AMD EPYC).", "r²SCAN+rVV10 single point with Berry-phase polarisation, 5 runs (4 atoms, 9×9×9 k-mesh): 35 to 63 s each on 4 vCPUs (AMD EPYC), summing to 4.5 min.", "Together these used 29 vCPU-minutes."]}}